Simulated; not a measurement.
{"formula": "Ti2CoGe2", "space_group": "C2/m", "property": "plasma frequency and Fermi velocity", "method": {"name": "r²SCAN", "program": "The DFT code and BoltzTraP2 26.3.1", "known_error": "In our tests on 28 metals, its plasma frequencies missed the measured ones by 13% in the median and were mostly too high, most of all in the magnets Fe and FeSn, at 1.7 and 2.6 times the measured."}, "notes": ["BoltzTraP2 interpolated the bands from 404 irreducible k-points. The sums over the Fermi surface are at 300 K, without spin–orbit coupling. The plasma frequency is Drude's, unscreened. All electrons are taken to have one mean free path λ, which isn't calculated. Correlations that make electrons heavier are left out.", "The remaining notes are on the crystal's structure and ground state.", "r²SCAN puts the magnetic metals Cr, Fe and Co too low in energy beside many of their compounds, so one that has been made can seem unstable, most of all where that element is among its competing phases."], "structure": {"cell": {"a": 9.375, "b": 3.794, "c": 9.205, "beta": 116.26}, "sites": [["Ti", "4i", 0.0073, 0, 0.1731], ["Ti", "4i", 0.1806, 0, 0.6162], ["Co", "4i", 0.2859, 0, 0.1729], ["Ge", "4i", 0.3481, 0, 0.9456], ["Ge", "4i", 0.4591, 0, 0.616]], "relaxed_in": "r²SCAN", "starting_structure": "a guess, made by putting other elements into a structure that a learned potential had relaxed, and scaling its cell"}, "values": {"plasma_frequency_eV": 2.67, "rms_fermi_velocity_1e5_m_per_s": 2.42, "resistivity_times_mean_free_path_1e-16_ohm_m2": 18.4, "lowest_plasma_frequency_eV": 2.0, "highest_plasma_frequency_eV": 2.96, "resistivity_times_mean_free_path_along_best_axis_1e-16_ohm_m2": 14.5, "resistivity_times_mean_free_path_along_worst_axis_1e-16_ohm_m2": 34.0}, "ground_state": {"method": "r²SCAN", "program": "dft", "energy_above_hull_meV_per_atom": 72, "magnetic_order": "none"}, "notes_on_the_results": {"notes": ["The plasma frequency is 2.96 eV at 16° from a, 2.95 along b and 2.00 at 16° from the normal to the ab plane, with a root mean square of 2.67. On their own k-mesh, these sums have 0.69 states per eV and atom at the Fermi level.", "The resistivity times λ is 14.5 × 10⁻¹⁶ Ω m² at 11° from a, 15.4 along b and 34.0 at 11° from the normal to the ab plane, with a harmonic mean of 18.4."]}, "run_times": {"this_property": ["r²SCAN single point with band energies, 3 runs (10 atoms, 384 k-points): from 13 s (bands at 148 k-points) to 23 s (bands at 320 k-points) on 16 vCPUs (AMD EPYC), summing to 52 s.", "BoltzTraP2, band interpolation and Boltzmann transport, 2 runs (10 atoms, 7 bands): 4 s (148 irreducible k-points) and 4 s (404 irreducible k-points) on 4 vCPUs (AMD EPYC).", "Together these used 14 vCPU-minutes."]}}